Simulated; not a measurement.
{"formula": "Cs2MnGaH6", "space_group": "P-3m1", "property": "relaxed structure and formation energy", "method": {"name": "r²SCAN", "program": "dft", "known_error": "On compounds other than oxides and halides in our tests, it missed measured formation enthalpies by 0.06 eV per atom and volumes by 1.6% on average. Its competing phases and elements may have used any of our builds. Put on one zero, their energies agreed within 0.13 meV per atom in nine of ten, but about one magnetic run in fifty ended in another state."}, "notes": ["A learned potential took the relaxation's first steps, and DFT finished it. No distortion of lower symmetry was looked for, except any that an order of spins or orbitals brings, so the crystal may be unstable against one.", "The hull is built from a list of measured and predicted phases of these elements, in the same method. Most of those were relaxed by a learned potential and then loosely by DFT, which in a few left the potential's cell as it was.", "In our tests the cohesive energies of 22 transition metals missed by 0.4 eV per atom on average, and a compound carries its elements' errors in proportion.", "The formation energy leaves out zero-point energy, which matters with so much hydrogen.", "Our list of phases has no other structure of this formula, so none was compared.", "The gap in r²SCAN is typically 20 to 30% too narrow, by our tests."], "structure": {"cell": {"a": 6.356, "c": 4.489}, "sites": [["Cs", "2d", "1/3", "2/3", 0.2768], ["Mn", "1a", 0, 0, 0], ["Ga", "1b", 0, 0, 0.5], ["H", "6i", 0.1276, 0.8724, 0.801]], "relaxed_in": "r²SCAN", "before_relaxation": {"source": "a calculated one, made by putting other elements into a structure from the Materials Project or the Crystallography Open Database and relaxing it with the learned potential PET-OMat", "space_group": "P-3m1", "cell": {"a": 6.438, "c": 4.555}, "sites": [["Cs", "2d", "1/3", "2/3", 0.2694], ["Mn", "1a", 0, 0, 0], ["Ga", "1b", 0, 0, 0.5], ["H", "6i", 0.1274, 0.8726, 0.8157]]}}, "values": {"formation_energy_eV_per_atom": -0.189, "energy_above_hull_meV_per_atom": 64, "cohesive_energy_eV_per_atom": 2.33, "band_gap_eV": 1.67, "gap_is_direct": false, "least_direct_gap_eV": 1.73, "density_g_per_cm3": 4.19, "volume_Å3_per_atom": 15.71, "magnetic_order": "none", "dimensions_of_bonding": 3, "is_polar": false, "nearest_neighbours_Å": {"Mn–H": 1.67, "Ga–H": 1.95, "Cs–H": 3.11}, "neighbours": {"Cs": "12 H (3 at 3.11, 6 at 3.23 and 3 at 3.27 Å) [distorted CsH₁₂ anticuboctahedron]", "Mn": "6 H at 1.67 Å and 2 Ga at 2.24 Å (Ga–Mn–Ga 180°) [MnH₆ octahedron, angles 86 to 94°]", "Ga": "6 H at 1.95 Å and 2 Mn at 2.24 Å (Mn–Ga–Mn 180°) [GaH₆ octahedron, angles 77 to 103°]", "H": "1 Mn at 1.67 Å, 1 Ga at 1.95 Å and 4 Cs (1 at 3.11, 2 at 3.23 and 1 at 3.27 Å)"}, "shortest_distances_of_other_pairs_Å": {"Cs–Ga": 3.8, "Cs–Mn": 3.87}, "lowest_mixture_of_other_formulas": [{"formula": "CsGaH4", "space_group": "Pnma", "share_of_atoms": 0.511, "formation_energy_eV_per_atom": -0.278, "structure_is_from": "the Materials Project"}, {"formula": "Cs3Mn2H9", "space_group": "P6_3/mmc", "share_of_atoms": 0.238, "formation_energy_eV_per_atom": -0.217, "structure_is_by_analogy": true}, {"formula": "Cs3MnH5", "space_group": "I4/mcm", "share_of_atoms": 0.192, "formation_energy_eV_per_atom": -0.256, "structure_is_from": "the Materials Project"}, {"formula": "Mn3Ga", "space_group": "I4/mmm", "share_of_atoms": 0.06, "formation_energy_eV_per_atom": -0.172, "structure_is_from": "the Materials Project"}], "energy_above_that_mixture_meV_per_atom": 64}, "notes_on_the_results": {"notes": ["Through its 6 H, Mn shares faces with 2 Ga. Through its 6 H, Ga shares faces with 2 Mn. That count leaves out Cs.", "The formation energy is relative to bcc Cs, antiferromagnetic δ-Mn (lower in r²SCAN than its usual form), α-Ga and H₂ molecules.", "No moments survive from a start with parallel spins.", "The band gap is indirect, from Γ to M. The least direct gap lies at M."]}, "run_times": {"relaxation_and_ground_state": ["r²SCAN single point, 2 runs (10 atoms): 10 s (60 k-points, spin-polarised) and 10 s (252 k-points) on 4 vCPUs (Intel Xeon).", "r²SCAN relaxation (10 atoms, 60 k-points, 6 steps): 12 s on 4 vCPUs (Intel Xeon).", "r²SCAN single point with band energies, 2 runs (10 atoms, 60 k-points): 6 s (bands at 9 k-points) and 11 s (bands at 68 k-points) on 4 vCPUs (Intel Xeon).", "Together these used 3.3 vCPU-minutes."]}}